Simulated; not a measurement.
{"formula": "KTlSiSe3", "space_group": "C2/m", "property": "electric field gradients and quadrupole couplings", "method": {"name": "r²SCAN+rVV10", "program": "dft", "known_error": "In our tests on 74 crystals, 83 quadrupole couplings of various elements lay typically 10% from the measured ones, and within 25% four times in five, though small ones can be far off."}, "notes": ["The gradients are for atoms at rest. Vzz is the tensor's principal value of largest size. A coupling is the size of eQVzz/h, for the isotope's tabulated quadrupole moment Q (Stone, IAEA, INDC(NDS)-0833, 2021). A site's number counts its element's sites in the structure's order.", "Spin–orbit coupling is left out, which can move the gradients at and beside Tl. In our tests it moved some heavy elements' by next to nothing, and Bi's in Bi₂Se₃ by over half.", "We haven't compared a gradient at Tl with measurement, so the known error doesn't cover it.", "The remaining notes are on the crystal's structure and ground state.", "The gap in r²SCAN+rVV10 is typically 20 to 30% too narrow, by our tests."], "caution": "Some of these results are doubtful; see the notes after them.", "values": {"sites": {"K": {"Vzz_1e21_V_per_m2": 1.25, "asymmetry": 0.29, "Vzz_axis": "at 52° to its shortest bond (to Se)", "isotope": "39K", "quadrupole_coupling_size_MHz": 1.83, "highest_NQR_line_MHz": 0.927}, "Tl": {"Vzz_1e21_V_per_m2": -9.68, "asymmetry": 0.15}, "Si": {"Vzz_1e21_V_per_m2": -2.23, "asymmetry": 0.89}, "Se1": {"Vzz_1e21_V_per_m2": -27.4, "asymmetry": 0.58}, "Se2": {"Vzz_1e21_V_per_m2": 24.5, "asymmetry": 0.12}, "Se3": {"Vzz_1e21_V_per_m2": 26.8, "asymmetry": 0.29}}}, "structure": {"cell": {"a": 12.955, "b": 6.852, "c": 9.468, "beta": 122.67}, "sites": [["K", "4i", 0.201, 0, 0.8254], ["Tl", "4i", 0.3944, 0, 0.6051], ["Si", "4i", 0.1137, 0, 0.1837], ["Se", "4g", 0, 0.2524, 0], ["Se", "4i", 0.1038, 0, 0.4112], ["Se", "4i", 0.3036, 0, 0.2334]], "relaxed_in": "r²SCAN+rVV10", "starting_structure": "a calculated one, made by putting other elements into a structure from the Materials Project or the Crystallography Open Database and relaxing it with the learned potential PET-OMat"}, "ground_state": {"method": "r²SCAN+rVV10", "program": "dft", "energy_above_hull_meV_per_atom": 0, "magnetic_order": "none"}, "notes_on_the_results": {"notes": ["Where the asymmetry is near 1, Vzz's sign and axis say little."]}, "run_times": {"this_property": ["r²SCAN+rVV10 single point with electric field gradients (12 atoms, 108 k-points): 19 s on 16 vCPUs (Intel Xeon)."]}}